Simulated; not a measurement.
{"formula": "C28H22Cd3O20P4", "space_group": "P-1", "property": "refractive index and optical absorption", "method": {"name": "r²SCAN+rVV10 by independent particles, moved to HSE06's gap, without excitons, local fields, phonons or spin–orbit coupling", "program": "dft", "known_error": "In our tests on 54 crystals with direct gaps over 1.2 eV, it missed the refractive index measured below the gap by 3% on average, while Abbe numbers were about a quarter too high, and absorption near the edge was often only half the measured."}, "notes": ["Local fields would lower the index and the absorption most for light polarised perpendicular to its layers. In our tests on four layered semiconductors, that index less the one within the layers was 0.2 to 0.6 too high, so a large birefringence may be half the real one, and a small one many times too small or of the wrong sign.", "Coordinates of k are in the reciprocal axes of the conventional cell.", "The remaining notes are on the crystal's structure and ground state.", "The gap in r²SCAN+rVV10 is typically 20 to 30% too narrow, by our tests."], "structure": {"cell": {"a": 5.613, "b": 7.848, "c": 18.544, "alpha": 92.81, "beta": 96.71, "gamma": 99.06}, "sites": [["Cd", "1a", 0, 0, 0], ["Cd", "2i", 0.4092, 0.6991, 0.0183], ["H", "2i", 0.0072, 0.3433, 0.0931], ["H", "2i", 0.0944, 0.913, 0.7545], ["H", "2i", 0.1175, 0.7873, 0.6308], ["H", "2i", 0.1807, 0.0987, 0.5082], ["H", "2i", 0.2018, 0.3641, 0.2938], ["H", "2i", 0.2232, 0.2367, 0.1698], ["H", "2i", 0.3206, 0.8002, 0.1964], ["H", "2i", 0.3454, 0.9115, 0.3254], ["H", "2i", 0.3233, 0.5643, 0.4923], ["H", "2i", 0.3925, 0.3264, 0.6689], ["H", "2i", 0.4208, 0.4363, 0.798], ["C", "2i", 0.0084, 0.1188, 0.5904], ["C", "2i", 0.0215, 0.2016, 0.6645], ["C", "2i", 0.0526, 0.3252, 0.8084], ["C", "2i", 0.1656, 0.7708, 0.2262], ["C", "2i", 0.1805, 0.8329, 0.298], ["C", "2i", 0.2367, 0.3015, 0.6984], ["C", "2i", 0.2525, 0.3627, 0.7706], ["C", "2i", 0.2487, 0.852, 0.7442], ["C", "2i", 0.2623, 0.7836, 0.6745], ["C", "2i", 0.3537, 0.3016, 0.2826], ["C", "2i", 0.3674, 0.2325, 0.2133], ["C", "2i", 0.4317, 0.8419, 0.8011], ["C", "2i", 0.461, 0.705, 0.6612], ["C", "2i", 0.4793, 0.6211, 0.589], ["P", "2i", 0.0673, 0.3928, 0.9023], ["P", "2i", 0.4133, 0.928, 0.8917], ["O", "2i", 0.0547, 0.754, 0.0577], ["O", "2i", 0.1003, 0.4635, 0.0925], ["O", "2i", 0.1654, -0.007, 0.4347], ["O", "2i", 0.1718, 0.8407, 0.9171], ["O", "2i", 0.1966, 0.1692, 0.5566], ["O", "2i", 0.3012, 0.6327, 0.5381], ["O", "2i", 0.3262, 0.4723, 0.9341], ["O", "2i", 0.35, 0.4558, 0.4201], ["O", "2i", 0.3768, 0.1238, 0.0568], ["O", "2i", 0.4195, 0.1212, 0.8895]], "relaxed_in": "r²SCAN+rVV10", "starting_structure": "a measured one from the Crystallography Open Database"}, "values": {"refractive_index_at_long_wavelengths": 1.77, "electronic_permittivity": 3.13, "refractive_index_at_589_nm": 1.81, "refractive_index_at_589_nm_by_polarisation": {"at 22° from b": 1.63, "nearly perpendicular to the bc plane": 1.83, "at 24° from c": 1.97}, "birefringence_at_long_wavelengths": 0.29, "birefringence_at_589_nm": 0.336, "abbe_number": 23, "onset_of_direct_absorption_at_1_per_μm_eV": 4.49, "onset_above_band_gap_eV": 0.0, "onset_of_direct_absorption_at_10_per_μm_eV": 4.59, "direct_absorption_at_589_nm_per_μm": 0, "efficiency_of_an_ideal_solar_cell_0.5_μm_thick_by_direct_absorption_percent": 0.0}, "ground_state": {"method": "r²SCAN+rVV10", "program": "dft", "energy_above_hull_meV_per_atom": 165, "magnetic_order": "none"}, "notes_on_the_results": {"notes": ["Every transition is moved up by 0.74 eV, which makes the least direct gap 4.49 eV, as in HSE06. That is also its band gap.", "The transition across r²SCAN+rVV10's least direct gap, at the zone-boundary point k = (0.5, 0, −0.5), is weak: its Kane energy 2|p|²/m is 0.75 eV, as a mean over polarisations. That is summed over the 2 transitions within about 0.03 eV of the lowest. The first transition at that point whose mean Kane energy is 1 eV or more lies 0.30 eV higher. But absorption is strong just above that gap, so the transition across the least direct gap doesn't describe the edge.", "Some polarisation reaches 1 per μm at 4.49 eV, and at 4.60 eV all of them do, a spread of 0.10 eV. The first polarisation lies at 21° from a and the last at 19° from b, 85° apart.", "Up to 11 eV, the mean ε₂, smoothed by 0.1 eV, has peaks of 4.9 at 5.0 eV, 5.0 at 6.2 eV, 1.0 at 7.6 eV and 1.5 at 8.8 eV.", "The onsets share the error of HSE06's gap. In our tests on crystals other than halides to which it gave 4 to 6 eV, HSE06 missed 14 measured band gaps by 0.4 eV on average, nearly always too narrow, and 28 edges of absorption by as much, either way."]}, "run_times": {"this_property": ["HSE06 single point with band energies (77 atoms, 12 k-points, bands at 6 k-points): 43 s on 32 vCPUs (AMD EPYC).", "r²SCAN+rVV10 single point with independent-particle optics (77 atoms, 24 k-points, 12-point k-mesh for the optics, 357 bands, k·p interpolation between the k-points): 64 s on 16 vCPUs (AMD EPYC).", "r²SCAN+rVV10 single point with independent-particle optics (77 atoms, 24 k-points, 1 k-point for the optics, 118 empty bands): 54 s on 16 vCPUs (AMD EPYC).", "Together these used 54 vCPU-minutes."]}}